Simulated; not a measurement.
{"formula": "CaO2", "space_group": "Pna2_1", "property": "surface energy and band edges", "of": {"face": "(1 0 0)", "termination": "O, with Ca at 1.46 Å beneath it as cut"}, "method": {"name": "r²SCAN on a slab, with HSE06 for the band edges that are marked so", "program": "dft", "known_error": "In our tests on ten faces, ionisation energies were on average 0.4 eV off in HSE06 and 0.8 in r²SCAN, and up to 1.1 and 1.7 too low (MgO), and seven faces' affinities 0.3 and 0.4 eV off on average, and up to 0.9 and 1.2; the surface energy is untested."}, "notes": ["The band edges are the crystal's own, and leave out the face's states in the gap.", "The cut isn't flat, but goes round some atoms.", "The cut breaks 28.4 Ca–O (2.40 to 2.41 Å) and 9.5 O–O (1.49 Å) bonds per nm², for the two new faces together.", "The slab is bare and stoichiometric. A learned potential (PET-OMat) chose its cut and starting positions, from which r²SCAN relaxed it, with its middle held. A reconstruction may have been missed.", "The remaining notes are on the crystal's structure and ground state.", "The gap in r²SCAN is typically 20 to 30% too narrow, by our tests."], "caution": "Some of these results are doubtful; see the notes after them.", "structure": {"cell": {"a": 7.035, "b": 3.581, "c": 5.908}, "sites": [["Ca", "4a", 0.1264, 0.1534, 0], ["O", "4a", 0.081, 0.3492, 0.3933], ["O", "4a", 0.1653, 0.1592, 0.5946]], "relaxed_in": "r²SCAN", "starting_structure": "a calculated one from the Open Quantum Materials Database", "slab": {"atoms": 36, "thickness_A": 21.1, "surface_cell": {"a": 3.58, "b": 5.91, "gamma": 90.0}}}, "values": {"surface_energy_J_per_m2": 1.3, "ionisation_energy_eV": 5.06, "electron_affinity_eV": 0.86, "ionisation_energy_hse06_eV": 5.95, "electron_affinity_hse06_eV": 0.13, "gap_at_face_eV": 3.06, "filled_surface_states_above_valence_top_eV": 0.71, "empty_surface_states_below_conduction_bottom_eV": 0.43, "tensile_surface_stress_averaged_over_directions_N_per_m": 0.3, "outer_atoms_move_out_from_slab_middle_A": {"O": -0.96}}, "ground_state": {"method": "r²SCAN", "program": "dft", "energy_above_hull_meV_per_atom": 0, "magnetic_order": "none"}, "notes_on_the_results": {"notes": ["Relaxing forms new O–O bonds of 1.48 Å in place of severed ones.", "It moves O atoms by up to 1.6 Å, so the values are of a face that has rearranged, and may no longer end as it was cut.", "The lowest of the face's empty states lies only 1.29 eV under the vacuum level, and so may reach well outside the face.", "Another cut of this face gives 1.32 J/m²."]}, "run_times": {"this_property": ["The learned potential PET-OMat, first guess at the structure, which DFT may not use (12 atoms): 7 s on 4 vCPUs (AMD EPYC).", "The learned potential PET-OMat, screening and relaxations of candidate slabs, 4 runs (at most 128 atoms): from 88 s (1 face) to 9.9 min (13 faces) on 16 vCPUs (AMD EPYC), summing to 16 min.", "r²SCAN single point, 8 runs (cell with vacuum): from 15 s (36 atoms, 18 k-points) to 35 s (84 atoms, 8 k-points) on 16 vCPUs (AMD EPYC), summing to 2.9 min.", "r²SCAN single point, 9 runs: from 8 s (12 atoms, 90 k-points) to 44 s (48 atoms, 6 k-points, cell with vacuum) on 4 vCPUs (AMD EPYC), summing to 3.1 min.", "r²SCAN relaxation in a fixed cell, 8 runs (cell with vacuum): from 10 s (24 atoms, 15 k-points, 4 steps) to 37 s (84 atoms, 6 k-points, 4 steps) on 16 vCPUs (AMD EPYC), summing to 3.1 min.", "r²SCAN single point with band energies, 4 runs (cell with vacuum): from 40 s (36 atoms, 24 k-points, bands at 37 k-points) to 90 s (84 atoms, 8 k-points, bands at 18 k-points) on 16 vCPUs (AMD EPYC), summing to 4.5 min.", "r²SCAN single point with band energies, 2 runs (12 atoms, bands at 1 k-point): 7 s (32 k-points) and 7 s (54 k-points) on 4 vCPUs (AMD EPYC).", "HSE06 single point with band energies (12 atoms, 32 k-points, bands at 7 k-points): 22 s on 16 vCPUs (AMD EPYC).", "HSE06 single point, 4 runs (cell with vacuum): from 29 s (24 atoms, 12 k-points) to 2.0 min (60 atoms, 6 k-points) on 16 vCPUs (AMD EPYC), summing to 4.2 min.", "Together these used 8.5 vCPU-hours.", "These runs were for 5 cuts of its faces together."]}}